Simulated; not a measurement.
{"formula": "Sn2Te3", "space_group": "Pnma", "property": "electric field gradients and quadrupole couplings", "method": {"name": "r²SCAN+rVV10", "program": "dft", "known_error": "In our tests on 74 crystals, 83 quadrupole couplings of various elements lay typically 10% from the measured ones, and within 25% four times in five, though small ones can be far off."}, "notes": ["The gradients are for atoms at rest. Vzz is the tensor's principal value of largest size. A site's number counts its element's sites in the structure's order.", "Spin–orbit coupling is left out, which can move the gradients at and beside Sn and Te. In our tests it moved some heavy elements' by next to nothing, and Bi's in Bi₂Se₃ by over half."], "caution": "The crystal's structure or ground state is in some doubt; see the notes after the results.", "structure": {"cell": {"a": 17.689, "b": 8.195, "c": 4.666}, "sites": [["Sn", "8d", 0.1102, 0.0194, 0.2353], ["Te", "4c", 0.0393, 0.25, 0.8097], ["Te", "4c", 0.2296, 0.25, 1.0042], ["Te", "4c", 0.3697, 0.25, 0.297]], "relaxed_in": "r²SCAN+rVV10", "starting_structure": "a calculated one from the Open Quantum Materials Database"}, "values": {"sites": {"Sn": {"Vzz_1e21_V_per_m2": -4.57, "asymmetry": 0.78, "Vzz_axis": "at 38° to its shortest bond (to Te)"}, "Te1": {"Vzz_1e21_V_per_m2": -7.5, "asymmetry": 0.64}, "Te2": {"Vzz_1e21_V_per_m2": 52.3, "asymmetry": 0.11}, "Te3": {"Vzz_1e21_V_per_m2": 51.5, "asymmetry": 0.36}}}, "ground_state": {"method": "r²SCAN+rVV10", "program": "dft", "energy_above_hull_meV_per_atom": 103, "magnetic_order": "none"}, "notes_on_the_results": {"notes": ["By Löwdin's projections, Sn's p orbital along the axis of Vzz holds 0.69 electrons, and the two across it 0.63 each on average. These counts move charge from anions to cations, so they compare only between sites with like neighbours, and to about 0.03 electron. In our tests an imbalance of under 0.2 electron followed the gradient poorly.", "The remaining notes are on the crystal's structure and ground state.", "Another structure of this formula, one from Alexandria in space group R-3m, lies 102 meV per atom below the crystal.", "The ground state's band edges weren't searched for again with spin–orbit coupling, so its gap with that may be too wide.", "In r²SCAN+rVV10, a gap as narrow as this crystal's is often half the real one, or less."]}, "run_times": {"this_property": ["r²SCAN+rVV10 single point with electric field gradients (20 atoms, 64 k-points): 18 s on 16 vCPUs (AMD EPYC).", "r²SCAN+rVV10 single point (20 atoms, 64 k-points): 26 s on 16 vCPUs (AMD EPYC).", "Together these used 12 vCPU-minutes."]}}